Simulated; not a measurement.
{"formula": "RbCaUCl6", "space_group": "P-31c", "property": "electric field gradients and quadrupole couplings", "method": {"name": "r²SCAN+U (U = 1 eV on uranium)", "program": "dft", "known_error": "In our tests on 74 crystals, none a known magnet or with a U, 83 quadrupole couplings lay typically 10% from the measured ones, but small ones can be far off, and in four salts with nearly degenerate d orbitals Fe's Mössbauer splittings were mostly 1.6 to 3 times too large."}, "notes": ["The gradients are for atoms at rest. Vzz is the tensor's principal value of largest size. A coupling is the size of eQVzz/h, for the isotope's tabulated quadrupole moment Q (Stone, IAEA, INDC(NDS)-0833, 2021).", "Spin–orbit coupling is left out, which can move the gradients at and beside U. In our tests it moved some heavy elements' by next to nothing, and Bi's in Bi₂Se₃ by over half.", "The gradients are those of the magnetic state, whose order, uneven filling of the orbitals or slight distortion can give a site a gradient or an asymmetry that the structure's symmetry forbids. Where it makes a site's atoms differ, the largest is given. An NQR line leaves out the hyperfine field of that order, which would split it.", "The remaining notes are on the crystal's structure and ground state.", "The ground state's moments on uranium are the spins alone, without the orbital moments that spin–orbit coupling brings. The real moments on uranium, and their order, may be quite different, or they may vanish.", "In our tests on UO₂, CeO₂ and CeF₃, the gap in r²SCAN+U was about 1 to 3 eV too narrow (against the measured gaps in Chen and Kaltsoyannis, J. Phys. Chem. C 126, 11426, 2022; Lukens et al., Chemical Science, 2023; and Itoh et al., Journal of Luminescence, 2009).", "With spin–orbit coupling a gap in r²SCAN+U is usually too narrow, so it needn't be nearer the real one than the gap without.", "r²SCAN+U can choose the wrong magnetic order, or give one to a crystal that really has none."], "caution": "The crystal's structure or ground state is in some doubt; see the notes after the results.", "values": {"sites": {"Rb": {"Vzz_1e21_V_per_m2": -0.175, "asymmetry": 0.0, "isotope": "87Rb", "quadrupole_coupling_size_MHz": 0.566, "highest_NQR_line_MHz": 0.283}, "Ca": {"Vzz_1e21_V_per_m2": 0.193, "asymmetry": 0.0, "isotope": "43Ca", "quadrupole_coupling_size_MHz": 0.19, "highest_NQR_line_MHz": 0.041}, "U": {"Vzz_1e21_V_per_m2": null}, "Cl": {"Vzz_1e21_V_per_m2": -2.96, "asymmetry": 0.48, "Vzz_axis": "at 84° to its shortest bond (to Ca)", "isotope": "35Cl", "quadrupole_coupling_size_MHz": 5.86, "highest_NQR_line_MHz": 3.04}}}, "structure": {"cell": {"a": 7.257, "c": 13.885}, "sites": [["Rb", "2b", 0, 0, 0], ["Ca", "2c", "1/3", "2/3", 0.25], ["U", "2d", "2/3", "1/3", 0.25], ["Cl", "12i", 0.0037, 0.374, 0.1391]], "relaxed_in": "r²SCAN+U (U = 1 eV on uranium)", "starting_structure": "a calculated one from the Alexandria database"}, "ground_state": {"method": "r²SCAN+U", "program": "dft", "energy_above_hull_meV_per_atom": 34, "magnetic_order": "ferromagnetic", "kind_of_order_is_decided_in_this_method": false}, "notes_on_the_results": {"notes": ["In 10²¹ V/m², Vzz comes out as +5.2 (asymmetry 0.00) at U. That isn't given as a value, since the f shell may be partly filled, and this calculation can't be relied on for which of its orbitals are filled.", "By Löwdin's projections, Cl's p orbital along the axis of Vzz holds 1.88 electrons, and the two across it 1.82 each on average. These counts move charge from anions to cations, so they compare only between sites with like neighbours, and to about 0.03 electron. In our tests an imbalance of under 0.2 electron followed the gradient poorly.", "The remaining notes are on the crystal's structure and ground state.", "The magnetic order is undecided, since the lowest states are too close to rank with confidence. The spins lie 7.3 Å or more apart and hardly couple, so they would be paramagnetic at all but the lowest temperatures.", "The electrons with a U may settle in several states, and this is the lowest that a search found in this cell."]}, "run_times": {"this_property": ["r²SCAN+U single point with electric field gradients (18 atoms, 75 k-points, spin-polarised): 27 s on 16 vCPUs (AMD EPYC).", "r²SCAN+U single point (18 atoms, 75 k-points, spin-polarised): 16 s on 16 vCPUs (AMD EPYC).", "Together these used 11 vCPU-minutes."]}}